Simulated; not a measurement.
{"formula": "In2O3", "space_group": "Pbcn", "property": "point defect", "of": {"defect": "O vacancy", "site": ["O", "4c", 0, 0.9573, 0.25]}, "method": {"name": "r²SCAN supercell at one k-point, searched from several starting structures in PBEsol, corrected for its size, and set against HSE06's band edges", "program": "VASP 6.6.1, with our DFT code for the band edges and the permittivity, and pydefect 0.10.1 for the correction", "known_error": "Seven anion vacancies' levels were 0.6 eV from measured ones on average; formation energies were 0.5 eV off for Schottky and Frenkel pairs, nearly all in halides, and a like calculation of neutral oxygen vacancies was 0.8 eV off."}, "notes": ["The remaining notes are on the crystal's structure and ground state.", "The gap of an oxide of Zn, Cd, In or tetravalent Sn in r²SCAN is often half the real one."], "caution": "Some of these results are doubtful; see the notes after them.", "values": {"host_band_gap_eV": 2.48, "stable_charges": [2, 1, 0], "further_charges_may_be_stable": true, "transition_levels": [{"charges": "+2/+1", "above_valence_band_eV": 2.42, "below_conduction_band_eV": 0.06, "kind": "shallow donor"}, {"charges": "+1/0", "above_valence_band_eV": 2.46, "below_conduction_band_eV": 0.01, "kind": "shallow donor"}], "formation_energy_with_fermi_level_at_valence_band_top_eV": {"+2": -4.21, "+1": -1.79, "0": 0.67}, "formation_energy_with_fermi_level_in_mid_gap_eV": -1.73, "growth_for_these_energies": {"favours_the_defect": "most", "chemical_potentials_from_elements_at_0_K_eV": {"O": -2.87}, "in_equilibrium_with": ["solid InO from Alexandria"]}, "opposite_growth": {"chemical_potentials_from_elements_at_0_K_eV": {"O": -1.1}, "in_equilibrium_with": ["O₂ gas at 1000 K and 1 bar"], "adds_to_formation_energy_eV": 1.77}}, "structure": {"cell": {"a": 7.974, "b": 5.516, "c": 5.611}, "sites": [["In", "8d", 0.1146, 0.2475, 0.0288], ["O", "4c", 0, 0.9573, 0.25], ["O", "8d", 0.1508, 0.3903, 0.3955]], "relaxed_in": "r²SCAN", "starting_structure": "a calculated one from the Materials Project"}, "ground_state": {"method": "r²SCAN", "program": "our DFT code", "energy_above_hull_meV_per_atom": 39, "magnetic_order": "none"}, "notes_on_the_results": {"notes": ["Charges from +2 to 0 were calculated, in a supercell of 80 atoms whose images lie 11.0 Å apart. There, at one mean-value k-point, away from Γ, VASP relaxed six defect structures with PBEsol, and then, with r²SCAN, the best at each charge that the defect held. A relaxation stops, often at its first step in the second functional, once it is predicted to gain under 4 meV more in the first or 8 meV in the second, and that gain is counted. One that runs out of steps may have up to 50 meV left. The size correction (after Kumagai and Oba) uses a static permittivity of 12.1 to 15.0 by axis. Of two sites it is on the one that is lowest at a charge of +2, by 0.52 eV in PBEsol. Its other charges were started only there, and on another site its levels may differ.", "Aligned by the mean electrostatic potential, HSE06's valence-band top lies 0.74 eV below r²SCAN's, and its conduction-band bottom 0.15 eV above r²SCAN's, whose gap is 1.59 eV with the supercell's settings. Unless it is said below, a deep level stays put while those edges move, so its depth changes by that edge's shift.", "The level (+2/+1) is shallow: no deeper state of its electron was found by a search that began in PBEsol, and a hydrogen-like model with a calculated band mass of 0.18 free-electron masses binds it by roughly 0.055 eV. The level (+1/0) is shallow: no deeper state of its electron was found by a search that began in PBEsol, and a hydrogen-like model with a calculated band mass of 0.18 free-electron masses binds it by roughly 0.014 eV.", "At a charge of +2, its 4 nearest In (at first 2.14 to 2.22 Å away) move about 0.2 Å outwards.", "No run was made at a negative charge, since the search stops where PBEsol shows no level of the defect's own for more electrons, so such a state isn't ruled out.", "O₂ is taken as no richer than at 1000 K and 1 bar, and all else is at 0 K. With the Fermi level less than 2.10 eV above the valence-band top its energy is below zero, so it would form until it had pushed the Fermi level back.", "HSE06 often makes so wide a gap too narrow, by a few tenths of an eV or, in the widest, by over 2 eV, so levels may lie further from one edge or both than is given, and one just inside the true gap may be missed. The edges' error also passes into the formation energies of charged states, and of those with a shallow or localised carrier.", "The remaining notes are on the crystal's structure and ground state.", "The crystal lies 39 meV per atom above another structure of this formula, a measured one (COD 2310009) in space group Ia-3."]}, "run_times": {"this_property": ["Our DFT code, r²SCAN single point (20 atoms, 36 k-points): 10 s on 4 vCPUs (AMD EPYC).", "Our DFT code, HSE06 single point with band energies (20 atoms, 32 k-points, bands at 2 k-points): 2.6 min on 16 vCPUs (Intel Xeon).", "Our DFT code, r²SCAN single point with band energies (20 atoms, 90 k-points, bands at 4 k-points): 10 s on 4 vCPUs (AMD EPYC).", "Our DFT code, r²SCAN DFPT Γ-point phonons, permittivity and Born charges with their ground state (20 atoms, 72 k-points, further k-points of its own for the field's response): 2.3 min on 16 vCPUs (AMD EPYC).", "pydefect, finite-size charge corrections, 6 runs: 2 to 3 s each on 4 vCPUs, summing to 13 s.", "Its runs, timed or not, include those on the perfect crystal, and any on an element, but not those behind its hull of competing phases."]}}